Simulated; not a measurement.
{"formula": "Ba5InGa2", "space_group": "I4/mcm", "property": "a calculation that gave no result", "of": {"calculation": "the spins' linear response", "settings": {"transition": "Curie", "functional": "r2SCAN"}}, "method": {"name": "the spins' linear response, for the crystal as relaxed in r²SCAN", "program": "dft"}, "caution": "The crystal's structure or ground state is in some doubt; see the notes after the results.", "structure": {"cell": {"a": 8.832, "c": 17.444}, "sites": [["Ba", "4c", 0, 0, 0], ["Ba", "16l", 0.1823, 0.6823, 0.1405], ["In", "4a", 0, 0, 0.25], ["Ga", "8h", 0.4008, 0.9008, 0]], "relaxed_in": "r²SCAN", "starting_structure": "a calculated one from the Alexandria database"}, "ground_state": {"method": "r²SCAN", "program": "dft", "energy_above_hull_meV_per_atom": 16, "magnetic_order": "ferromagnetic"}, "notes_on_the_results": {"notes": ["The calculation in r²SCAN gave no ordering temperature. The response couldn't be completed, as happens where a moment dies on the finer mesh or the state is unstable, so there are no values.", "The remaining notes are on the crystal's structure and ground state.", "DFT often gives a metal weak moments that the real one lacks, so this one's may not be real."]}, "run_times": {"this_calculation": ["r²SCAN single point (16 atoms, 3×3×3 k-mesh, spin-polarised, light settings): 13 s on 4 vCPUs (AMD EPYC).", "r²SCAN single point with exchange couplings, stopped by an error (16 atoms, 147 k-points, spin-polarised): 13 min on 16 vCPUs (AMD EPYC).", "Together these used 3.4 vCPU-hours."]}}